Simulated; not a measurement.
{"reaction": "[SnCl₃(OH)₃]²⁻ + Cl⁻ + H⁺ ⇌ [SnCl₄(OH)₂]²⁻ + H₂O", "what": "Exchange of hydroxide, oxide or water for Cl⁻, and a proton, to give Sn(IV) with 4 × chloride, at a net charge of −2", "ligand": {"name": "chloride", "as_a_neutral_molecule": "HCl", "SMILES_without_its_movable_protons,_and_with_its_donors_numbered": "[Cl-:1]"}, "about": "An equilibrium in water at 25 °C and infinite dilution, of the sort that decides what wet etches, cleans and polishes dissolve and keep in solution. A complex here has one central atom, and is given in its lowest form found, with whatever number of bound waters that has. Ions and ligands are crossed to fill series, so many of these species would really precipitate, polymerise or react further, or form too slowly to be seen, and none of that is considered.", "series": ["Exchange of hydroxide, oxide or water for Cl⁻, and a proton, to give M(IV) with 4 × chloride, at a net charge of −2", "Exchange of hydroxide, oxide or water for L, with a charge of −1, and a proton, to give Sn(IV) with 4 × L, at a net charge of −2", "Exchange of hydroxide, oxide or water for Cl⁻, and a proton, to give Sn(IV) with n × chloride, at a net charge of −2", "Exchange of hydroxide, oxide or water for Cl⁻, and a proton, to give Sn(IV) with 4 × chloride, at a net charge of q"], "method": {"solvent": "There are two models of the water, both inside a continuum. The fuller one gives each solute 12 explicit outer waters, beyond any that are bound to its centre. The other has no outer waters. The continuum has no hydrogen bonds, and hydrates small or highly charged ions too weakly, so without outer waters a reaction that neutralises charge is often too favourable by many powers of ten.", "structures": "The learned potential OrbMol-v2, with a cheap continuum and corrections from DFT, searched the number of bound waters, the donors, the protons' places, the shape and the conformation. The lowest forms were then relaxed in B3LYP-D4 by PySCF, in C-PCM water with SMD's radii, with def2-SVP on H to F, def2-TZVP on heavier atoms (less the main groups' f functions), and diffuse functions on N, chalcogens and halogens. They were ranked by their free energy in ωB97M-V, the main method, less 8 kJ/mol for each bound water, which is our estimate of its gain from outer waters. The lowest was given outer waters, as were any close second and any likely form with one or two more bound waters, which may last only among outer ones. The lowest of those was then taken, by that method and the potential's vibrations, or by DFT's own where those were in doubt. It's used in every method. The model with no outer waters uses the form from which that cluster was begun, which needn't be its own lowest. Except under its clusters, a species is described below as it is with no outer waters.", "outer_waters": "The learned potential searched about 250 arrangements of the outer waters on that form, and B3LYP-D4 relaxed the whole of the likeliest cluster in which the solute keeps its protons and ligands. Its vibrations are from one-sided differences of DFT's forces, less the potential's estimate of their anharmonic error. A solute X has the chemical potential of X(H₂O)₁₂, less that of (H₂O)₁₂ at a twelfth of the liquid's concentration. One minimum so stands for the liquid's many arrangements. Bound waters may come off as it relaxes, which leaves more than 12 outer ones, and those further ones are subtracted at water's own chemical potential. The solute's conformation isn't searched again among the waters, so it may keep an inner hydrogen bond that they would really open. A free ligand, or an ion with only water's ligands, usually has the mean of two or three independent searches. Any CCSD(T) value with outer waters is ωB97M-V's, plus what CCSD(T) changes in the reaction without them, in which each proton is for this counted as H₃O⁺ less H₂O. There is none if a species has another form among the waters.", "free_energies": "All methods share the terms for nuclear motion: a rigid rotor with B3LYP-D4's unscaled harmonic vibrations, from differences of its forces, with Grimme's free-rotor entropy for modes under about 100 cm⁻¹. Small imaginary wavenumbers, which waters' nearly free turns often give, count as real. The terms include the spin's multiplicity and the symmetry number, which for a complex and its clusters is that of its donors on the nearest ideal polyhedron, halved if it's chiral and its ligand isn't. A linear complex has the whole molecule's, if that is larger. Other forms, conformers and orbital degeneracy aren't counted. Solutes are at 1 mol/L, and water is the pure liquid.", "energies": "Final energies are single points by PySCF, in the def2-TZVPD basis with density fitting, in SMD's continuum of water at 25 °C, with SMD18's radii for Br and I and at least 2 Å for each metal. Elements past Kr have def2's scalar-relativistic core potentials, and there is no other relativity, no spin–orbit coupling and no counterpoise correction. The second continuum is C-PCM, with 1.2 times the van der Waals radii (1.32 Å for H, and at least 2.4 Å for metals) and no surface tensions. The values in a vacuum are on the same structures. There most ions with two or more negative charges don't bind their last electrons, which only the basis holds in. CCSD(T) is a composite estimate of its basis limit in a vacuum, with ωB97M-V's solvation energy added: Hartree–Fock in quadruple zeta, MP2's correlation extrapolated from triple and quadruple zeta (both by PySCF), and Psi4's DLPNO-CCSD(T) less its local MP2 in triple zeta, with its normal cut-offs, but for a tight one on pairs and looser ones on triples. The bases are jun-cc-pV(n+d)Z for H, B to F and Al to Cl, cc-pwCVnZ for the d block, and aug-cc-pwCVnZ less its highest diffuse shell for the heavier p block, with core potentials from Cu on. The d block's outer cores and the heavier p block's d shells are correlated, and other cores are frozen. On 14 small reactions of ours, the local approximation was 0.014 eV (0.6% of their mean size) from canonical CCSD(T) on average, and at most 0.04 eV (3%), and bound every complex a little too weakly.", "water": "With outer waters, a water molecule's chemical potential is the step from (H₂O)₁₂ to (H₂O)₁₃, by the means of about 16 searches of each. Without them, it's that of one molecule in the continuum, at 55.34 mol/L.", "protons": "With outer waters, the proton's chemical potential is calculated, as the step from (H₂O)₁₂ to H⁺(H₂O)₁₂. Without them it isn't calculated: its hydration free energy is −1112.5 kJ/mol, which Tissandier and colleagues derived from measurements (as given by Kelly, Cramer and Truhlar, J. Phys. Chem. B 111, 408).", "properties": "Charges, spins and Wiberg's bond orders are of ωB97M-V's orbitals in SMD, in intrinsic atomic orbitals that are built on the free atoms' Hartree–Fock orbitals. The frontier levels are that calculation's too, where the lowest empty one is often a diffuse state, and the dipole is about the centre of mass.", "tests": "Of 464 species that were searched again with twice the starts, 13 came out over 14 kJ/mol lower with outer waters, which is 2.5 powers of ten in a constant, and 13 as much higher. The largest fall was 25 kJ/mol. Of 925 searches of outer waters on ions that had several, 1 ended over 25 kJ/mol above their middle one, or the lower of two. Such a stray is left out, but wouldn't be noticed in a complex with a ligand, which nearly always has only one. In 189 reactions with no outer waters, ωB97M-V/def2-QZVPPD was 2.9 kJ/mol from the main method on average (4.2% of their free energies' mean size). In 189 reactions with no outer waters, ωB97M-V by Psi4 was 0.9 kJ/mol from the main method on average (1.3% of their free energies' mean size).", "runs": "The runs below include those on rival forms, whose warnings needn't apply to the forms that are used."}, "results": [{"model": "with 12 outer waters", "equation": "[SnCl₃(OH)₃]²⁻ + Cl⁻ + H⁺ ⇌ [SnCl₄(OH)₂]²⁻ + H₂O", "known_error": "We found too few measured constants of this sort to check it. As a rough guide, this is the check of our binding constants. Against 553 binding constants that were measured, or follow from measured constants, ωB97M-V's values with 12 outer waters were 2.5 powers of ten off on average (50% of their mean size), with a mean error of +1.8.", "scatter": "Independent searches of one solute's outer waters scatter by about 6 kJ/mol, which here is a standard deviation of about 1.5 in the value.", "log₁₀ K of exchange": {"ωB97M-V": 1.3, "PBE0-D3(BJ)": 0.5, "r²SCAN-D4": -1.1, "CCSD(T)": 2.6}, "agreement": "The 4 methods differ in sign, and span 3.7, or 285% of ωB97M-V's value. They share the structures and the model of the water, whose errors aren't in that spread."}, {"model": "with no outer waters", "equation": "[SnCl₃(OH)₃]²⁻ + Cl⁻ + H⁺ ⇌ [SnCl₄(OH)₂]²⁻ + H₂O", "known_error": "We found too few measured constants of this sort to check it. As a rough guide, this is the check of our binding constants. Against 553 binding constants that were measured, or follow from measured constants, ωB97M-V's values with no outer waters were 9.3 powers of ten off on average (185% of their mean size), with a mean error of +9.3.", "log₁₀ K of exchange": {"ωB97M-V": 9.1, "PBE0-D3(BJ)": 12.7, "r²SCAN-D4": 11.1, "LC-ωPBE-D3(BJ)": 12.3, "CCSD(T)": 12.1}, "agreement": "The 5 methods agree in sign, and span 3.6, or 40% of ωB97M-V's value. They share the structures and the model of the water, whose errors aren't in that spread.", "in_another_continuum": {"ωB97M-V in C-PCM": 6.5}}], "free_energy's_parts_kJ_per_mol": {"ωB97M-V energy in a vacuum": -1494.1, "ωB97M-V SMD solvation": 279.8, "the protons' cited hydration": 1112.5, "B3LYP-D4 nuclear motion, with spin and symmetry": 49.6, "total with no outer waters": -52.2, "ωB97M-V change to the model with outer waters": 44.9, "total with 12 outer waters": -7.3}, "species": [{"species": "[SnCl₃(OH)₃]²⁻", "spin": "singlet", "coordination_number": 6, "shape": "octahedral", "opposite_each_other": ["Cl and Cl", "Cl and OH", "OH and OH"], "bonds_to_the_centre": [{"donor": "Cl", "B3LYP-D4_lengths_Å": [2.519, 2.546, 2.553], "ωB97M-V_bond_orders": [0.54, 0.52, 0.51]}, {"donor": "OH", "B3LYP-D4_lengths_Å": [2.056, 2.059, 2.061], "ωB97M-V_bond_orders": [0.56, 0.55, 0.53]}], "ωB97M-V_charges_e": {"Sn": 1.62, "Cl, on average": -0.6, "OH, on average": -0.6}, "most_positive_proton": {"on": "O", "ωB97M-V_charge_e": 0.379, "B3LYP-D4_bond_length_Å": 0.97}, "ωB97M-V_levels_eV": {"highest filled": -9.573, "lowest empty": 0.322}, "ωB97M-V_dipole_D": 2.46, "ωB97M-V_SMD_solvation_energy_kJ_per_mol": -764.8, "CCSD_T1_diagnostic": 0.0135, "B3LYP-D4_zero_point_energy_kJ_per_mol": 107.6, "symmetry_number": 2, "searched": {"relaxations by the learned potential": 352, "constitutions ranked by DFT": 5, "forms that DFT began to relax": 9}, "its_clusters_with_outer_waters": [{"hydrogen_bonds_given_to_the_outer_waters": 3, "hydrogen_bonds_taken_from_them": 9, "ωB97M-V_charge_on_them_e": -0.49, "B3LYP-D4_bonds_to_the_centre_Å": {"Cl": [2.528, 2.534, 2.54], "OH": [2.056, 2.058, 2.059]}, "ωB97M-V_chemical_potential_less_that_with_no_outer_waters_kJ_per_mol": -11.2}]}, {"species": "Cl⁻", "spin": "singlet", "ωB97M-V_most_negative_donor's_charge_e": -1.0, "ωB97M-V_levels_eV": {"highest filled": -8.9, "lowest empty": 2.17}, "ωB97M-V_dipole_D": 0.0, "ωB97M-V_SMD_solvation_energy_kJ_per_mol": -269.7, "CCSD_T1_diagnostic": 0.0066, "B3LYP-D4_zero_point_energy_kJ_per_mol": 0.0, "symmetry_number": 1, "its_clusters_with_outer_waters": [{"hydrogen_bonds_given_to_the_outer_waters": 0, "hydrogen_bonds_taken_from_them": 4, "ωB97M-V_charge_on_them_e": -0.25, "ωB97M-V_chemical_potential_less_that_with_no_outer_waters_kJ_per_mol": -32.2}, {"hydrogen_bonds_given_to_the_outer_waters": 0, "hydrogen_bonds_taken_from_them": 4, "ωB97M-V_charge_on_them_e": -0.27, "ωB97M-V_chemical_potential_less_that_with_no_outer_waters_kJ_per_mol": -30.5}, {"hydrogen_bonds_given_to_the_outer_waters": 0, "hydrogen_bonds_taken_from_them": 4, "ωB97M-V_charge_on_them_e": -0.26, "ωB97M-V_chemical_potential_less_that_with_no_outer_waters_kJ_per_mol": -31.9}]}, {"species": "[SnCl₄(OH)₂]²⁻", "spin": "singlet", "coordination_number": 6, "shape": "octahedral", "opposite_each_other": ["Cl and Cl", "Cl and Cl", "OH and OH"], "bonds_to_the_centre": [{"donor": "Cl", "B3LYP-D4_lengths_Å": [2.501, 2.501, 2.537, 2.537], "ωB97M-V_bond_orders": [0.56, 0.56, 0.52, 0.52]}, {"donor": "OH", "B3LYP-D4_lengths_Å": [2.053, 2.053], "ωB97M-V_bond_orders": [0.56, 0.56]}], "ωB97M-V_charges_e": {"Sn": 1.51, "Cl, on average": -0.59, "OH, on average": -0.58}, "most_positive_proton": {"on": "O", "ωB97M-V_charge_e": 0.379, "B3LYP-D4_bond_length_Å": 0.971}, "ωB97M-V_levels_eV": {"highest filled": -9.598, "lowest empty": 0.177}, "ωB97M-V_dipole_D": 1.88, "ωB97M-V_SMD_solvation_energy_kJ_per_mol": -723.9, "CCSD_T1_diagnostic": 0.0129, "B3LYP-D4_zero_point_energy_kJ_per_mol": 77.6, "symmetry_number": 8, "searched": {"relaxations by the learned potential": 352, "constitutions ranked by DFT": 4, "forms that DFT began to relax": 8}, "B3LYP-D4_harmonic_wavenumbers_cm⁻¹": "89 97 100 127 150 175 178 187 189 205 224 230 238 257 261 471 520 868 871 3765 3766", "B3LYP-D4_atoms_Å": "Sn 0.000 0.000 0.000; Cl 2.085 -0.441 -1.376; Cl 0.386 -2.122 1.267; Cl -1.938 0.570 1.474; Cl -0.490 2.032 -1.438; O -1.172 -1.088 -1.288; O 1.181 1.094 1.274; H -1.508 -0.471 -1.959; H 2.091 1.036 0.940", "its_clusters_with_outer_waters": [{"hydrogen_bonds_given_to_the_outer_waters": 2, "hydrogen_bonds_taken_from_them": 7, "ωB97M-V_charge_on_them_e": -0.38, "B3LYP-D4_bonds_to_the_centre_Å": {"Cl": [2.506, 2.507, 2.51, 2.511], "OH": [2.047, 2.06]}, "ωB97M-V_chemical_potential_less_that_with_no_outer_waters_kJ_per_mol": 0.2}], "the_first_cluster's_B3LYP-D4_atoms_Å": "Sn 0.000 0.000 0.000; Cl 2.183 -0.885 -0.854; Cl -0.011 -1.753 1.797; Cl -2.152 0.941 0.876; Cl -0.015 1.720 -1.827; O -1.032 -1.324 -1.171; O 0.971 1.293 1.277; H -1.439 -0.882 -1.953; H 1.925 1.062 1.372; O 0.181 1.382 3.859; H -0.413 0.629 3.995; H 0.442 1.322 2.901; O -3.337 -2.454 -0.250; H -3.224 -3.376 -0.573; H -2.474 -2.023 -0.478; O 4.007 3.547 0.696; H 3.044 3.758 0.635; H 4.342 4.102 1.417; O -0.243 -3.841 -1.810; H 0.369 -4.092 -1.084; H -0.480 -2.899 -1.604; O -1.470 4.130 1.178; H -1.729 3.204 1.007; H -0.522 4.154 0.920; O 3.740 0.894 1.447; H 3.738 0.364 0.632; H 3.927 1.819 1.156; O -4.752 -0.870 -1.954; H -4.317 -1.511 -1.331; H -5.334 -1.410 -2.509; O -2.672 -4.972 -1.305; H -1.755 -4.637 -1.491; H -2.558 -5.651 -0.623; O -1.168 3.831 3.972; H -0.710 2.960 3.980; H -1.308 4.007 3.016; O -2.448 -0.135 -3.273; H -3.323 -0.315 -2.849; H -2.234 0.785 -3.052; O 1.249 3.813 0.470; H 1.123 2.866 0.773; H 1.118 3.758 -0.491; O 1.424 -4.309 0.410; H 1.079 -3.523 0.881; H 1.126 -5.061 0.945"}], "run_times": ["a search by a learned potential (OrbMol-v2, with a cheap continuum), with single points by B3LYP-D4 in C-PCM water in PySCF, 3 runs (3 to 10 atoms): 18 to 91 s each on 8 vCPUs (AMD EPYC, Intel Xeon).", "relaxation of the likeliest forms by B3LYP-D4 in C-PCM water, in PySCF, 2 runs (9 to 10 atoms): 258 to 308 s each on 8 vCPUs (AMD EPYC).", "a search by a learned potential (OrbMol-v2, with a cheap continuum), with single points and forces by B3LYP-D4 in C-PCM water in PySCF, 2 runs (9 to 10 atoms): 92 to 97 s each on 8 vCPUs (AMD EPYC, Intel Xeon).", "relaxation of the likeliest forms by B3LYP-D4 in C-PCM water, in PySCF (3 atoms): 17 s on 4 vCPUs (AMD EPYC).", "vibrations by B3LYP-D4 in C-PCM water, in PySCF (3 atoms): 5 s on 4 vCPUs (AMD EPYC).", "def2-TZVPD single points in PySCF, in four functionals in SMD water, and in ωB97M-V also in C-PCM and a vacuum, 10 runs (1 to 10 atoms): 9 to 207 s each on 4 vCPUs (AMD EPYC, Intel Xeon).", "vibrations by B3LYP-D4 in C-PCM water, in PySCF, 2 runs (9 to 10 atoms): 102 to 131 s each on 16 vCPUs (AMD EPYC).", "a search of outer waters by a learned potential (OrbMol-v2, with a cheap continuum), 5 runs (37 to 46 atoms): 396 to 708 s each on 32 vCPUs (AMD EPYC, Intel Xeon).", "relaxation with outer waters by B3LYP-D4 in C-PCM water, in PySCF, 5 runs (37 to 46 atoms): 310 to 1,177 s each on 16 vCPUs (AMD EPYC, Intel Xeon).", "vibrations with outer waters by B3LYP-D4 in C-PCM water, in PySCF, 7 runs (37 to 46 atoms): 642 to 1,638 s each on 32 vCPUs (AMD EPYC, Intel Xeon).", "def2-TZVPD single points in PySCF, in three functionals in SMD water, 2 runs (45 to 46 atoms): 746 to 1,105 s each on 16 vCPUs (AMD EPYC, Intel Xeon).", "single point by B3LYP-D4 in C-PCM water, in PySCF (1 atoms): 11 s on 4 vCPUs (AMD EPYC).", "def2-TZVPD single points in PySCF, in three functionals in SMD water, 3 runs (37 atoms): 535 to 639 s each on 8 vCPUs (AMD EPYC, Intel Xeon)."]}